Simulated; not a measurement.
{"material": "amorphous Hf₀.₈Ti₀.₂O₁.₇₁N₀.₁₉ on GaN", "family": "amorphous insulators on GaN and silicon carbide", "design": {"channel": "GaN", "host": "Hf", "guest": "Ti", "share": 0.2, "nitrogen": 0.1}, "what": "one periodic stack of amorphous Hf₀.₈Ti₀.₂O₁.₇₁N₀.₁₉ and GaN(0001), with two interfaces", "formula": "Ga120Hf29Ti7H18N128O69", "method": "Quenched from the melt with the learned potential PET-MAD, and partly relaxed in r²SCAN with the channel's inner planes held. The barriers use this stack's line-up, HSE06 edges for the channel, and dielectric-dependent PBE0 edges for the vibrating glass. The channel is two mirrored halves, whose backs are capped with hydrogen and face each other across a gap.", "check_against_measurements": {"summary": "Barriers for holes were compared with 18 photoemission values from three groups, mostly of simple oxides on GaN. A change of insulator within one group's values was 0.63 eV off, against 1.03 eV for predicting no change, but among the metal oxides alone it was hardly better than predicting no change. Barriers for electrons failed the same check (1.6 eV off, no better than no change), and oxynitrides, the interface's own dipole and the other properties are unchecked.", "properties": {"barrier for holes": {"bar": "missed, with an error in a change of 0.63 eV, where 0.5 was allowed and predicting no change gives 1.03", "least_change_taken_as_resolved": "0.65 eV"}}, "failed": {"barrier for electrons": "an error in a change of 1.63 eV, against a bar of 0.50 and 1.60 for predicting no change"}}, "known_limit": "Against 12 measured cases on GaN and SiC, ten of this method's conduction edges were within about 0.8 eV, as often high as low. MgO's was about 3 eV too low, and that of an oxide of Al and Ti 1.5 eV too high. So a change in the barrier for electrons between insulators was no better than predicting none.", "caveats": ["By our own rule, a cell is partly crystallised if its cations' strongest Bragg peak is over half a perfect crystal's. Glassy ones have 0.15 to 0.4 of it, and some lie between.", "The hybrid's gaps of these glasses can miss those of real films by about 2 eV either way. Silica's is 9.9 eV against a measured 8.9 (Afanas'ev and Stesmans, 2000), and MgO's barriers on GaN are 2.3 eV for holes and 0.1 for electrons, against a measured 1.2 and 2.8 (Supardan and colleagues, 2019)."], "against_photoemission": "This very pair wasn't compared. In the check's HfO₂ on GaN, the barrier for holes is 0.31 eV above the median of 2 series of measurements (whose values span 1.3 eV). Nitrogen moves the valence edge, and this design may miss by another amount.", "quench_ps": 13.8, "partly_crystallised": false, "strongest_bragg_peak_of_the_cations": 0.303, "barriers_ev": {"electrons": 0.792, "holes": 0.756}, "r2scan_gap_at_one_k_point_ev": 2.136, "largest_force_left_ev_angstrom": 0.295, "structure_from_learned_potential": {"lattice_angstrom": [[9.567, 5.524, 0.0], [-9.567, 5.524, 0.0], [0.0, 0.0, 44.132]], "sites_fractional": [["Ga", 0.0002, 0.495, 0.6336], ["Ga", 0.1692, 0.8258, 0.638], ["Ga", 0.0046, 0.0002, 0.6359], ["Ga", 0.1642, 0.3308, 0.6343], ["Ga", 0.3394, 0.6634, 0.6376], ["Ga", 0.3382, 0.1696, 0.6369], ["Ga", 0.5032, 0.4975, 0.635], ["Ga", 0.6687, 0.8329, 0.6338], ["Ga", 0.5002, 0.9954, 0.6366], ["Ga", 0.6663, 0.3317, 0.6355], ["Ga", 0.8378, 0.6651, 0.6345], ["Ga", 0.8354, 0.1644, 0.6317], ["N", 0.171, 0.6616, 0.6216], ["N", 0.3337, 0.9979, 0.6235], ["N", 0.1691, 0.1657, 0.6214], ["N", 0.3341, 0.4963, 0.6217], ["N", 0.5012, 0.8309, 0.6209], ["N", 0.5012, 0.3318, 0.6202], ["N", 0.6706, 0.6664, 0.621], ["N", 0.8376, 0.9976, 0.62], ["N", 0.665, 0.1633, 0.6214], ["N", 0.8341, 0.4975, 0.6207], ["N", 0.0069, 0.8335, 0.6217], ["N", 0.0006, 0.3313, 0.6191], ["Ga", 0.168, 0.6666, 0.5773], ["Ga", 0.333, 0.9997, 0.578], ["Ga", 0.1671, 0.1662, 0.5771], ["Ga", 0.3335, 0.5001, 0.5772], ["Ga", 0.4996, 0.8329, 0.5769], ["Ga", 0.4997, 0.3329, 0.5766], ["Ga", 0.6672, 0.6665, 0.5767], ["Ga", 0.8342, 0.9992, 0.5762], ["Ga", 0.6654, 0.1661, 0.5769], ["Ga", 0.8331, 0.4995, 0.5766], ["Ga", 0.0017, 0.8338, 0.5773], ["Ga", 0.0006, 0.3336, 0.5756], ["N", 0.0, 0.5, 0.5624], ["N", 0.1667, 0.8333, 0.5624], ["N", 0.0, 0.0, 0.5624], ["N", 0.1667, 0.3333, 0.5624], ["N", 0.3333, 0.6667, 0.5624], ["N", 0.3333, 0.1667, 0.5624], ["N", 0.5, 0.5, 0.5624], ["N", 0.6667, 0.8333, 0.5624], ["N", 0.5, 0.0, 0.5624], ["N", 0.6667, 0.3333, 0.5624], ["N", 0.8333, 0.6667, 0.5624], ["N", 0.8333, 0.1667, 0.5624], ["Ga", 0.0, 0.5, 0.5181], ["Ga", 0.1667, 0.8333, 0.5181], ["Ga", 0.0, 0.0, 0.5181], ["Ga", 0.1667, 0.3333, 0.5181], ["Ga", 0.3333, 0.6667, 0.5181], ["Ga", 0.3333, 0.1667, 0.5181], ["Ga", 0.5, 0.5, 0.5181], ["Ga", 0.6667, 0.8333, 0.5181], ["Ga", 0.5, 0.0, 0.5181], ["Ga", 0.6667, 0.3333, 0.5181], ["Ga", 0.8333, 0.6667, 0.5181], ["Ga", 0.8333, 0.1667, 0.5181], ["N", 0.1667, 0.6667, 0.5036], ["N", 0.3333, 1.0, 0.5036], ["N", 0.1667, 0.1667, 0.5036], ["N", 0.3333, 0.5, 0.5036], ["N", 0.5, 0.8333, 0.5036], ["N", 0.5, 0.3333, 0.5036], ["N", 0.6667, 0.6667, 0.5036], ["N", 0.8333, 1.0, 0.5036], ["N", 0.6667, 0.1667, 0.5036], ["N", 0.8333, 0.5, 0.5036], ["N", 0.0, 0.8333, 0.5036], ["N", 1.0, 0.3333, 0.5036], ["Ga", 0.1667, 0.6667, 0.4592], ["Ga", 0.3333, 1.0, 0.4592], ["Ga", 0.1667, 0.1667, 0.4592], ["Ga", 0.3333, 0.5, 0.4592], ["Ga", 0.5, 0.8333, 0.4592], ["Ga", 0.5, 0.3333, 0.4592], ["Ga", 0.6667, 0.6667, 0.4592], ["Ga", 0.8333, 1.0, 0.4592], ["Ga", 0.6667, 0.1667, 0.4592], ["Ga", 0.8333, 0.5, 0.4592], ["Ga", 0.0, 0.8333, 0.4592], ["Ga", 1.0, 0.3333, 0.4592], ["N", 0.0, 0.5, 0.4447], ["N", 0.1667, 0.8333, 0.4447], ["N", 0.0, 0.0, 0.4447], ["N", 0.1667, 0.3333, 0.4447], ["N", 0.3333, 0.6667, 0.4447], ["N", 0.3333, 0.1667, 0.4447], ["N", 0.5, 0.5, 0.4447], ["N", 0.6667, 0.8333, 0.4447], ["N", 0.5, 0.0, 0.4447], ["N", 0.6667, 0.3333, 0.4447], ["N", 0.8333, 0.6667, 0.4447], ["N", 0.8333, 0.1667, 0.4447], ["Ga", 0.0, 0.5, 0.4004], ["Ga", 0.1667, 0.8333, 0.4004], ["Ga", 0.0, 0.0, 0.4004], ["Ga", 0.1667, 0.3333, 0.4004], ["Ga", 0.3333, 0.6667, 0.4004], ["Ga", 0.3333, 0.1667, 0.4004], ["Ga", 0.5, 0.5, 0.4004], ["Ga", 0.6667, 0.8333, 0.4004], ["Ga", 0.5, 0.0, 0.4004], ["Ga", 0.6667, 0.3333, 0.4004], ["Ga", 0.8333, 0.6667, 0.4004], ["Ga", 0.8333, 0.1667, 0.4004], ["N", 0.1667, 0.6667, 0.3859], ["N", 0.3333, 1.0, 0.3859], ["N", 0.1667, 0.1667, 0.3859], ["N", 0.3333, 0.5, 0.3859], ["N", 0.5, 0.8333, 0.3859], ["N", 0.5, 0.3333, 0.3859], ["N", 0.6667, 0.6667, 0.3859], ["N", 0.8333, 1.0, 0.3859], ["N", 0.6667, 0.1667, 0.3859], ["N", 0.8333, 0.5, 0.3859], ["N", 0.0, 0.8333, 0.3859], ["N", 1.0, 0.3333, 0.3859], ["H", 0.3333, 1.0, 0.3627], ["H", 0.1667, 0.1667, 0.3627], ["H", 0.3333, 0.5, 0.3627], ["H", 0.5, 0.8333, 0.3627], ["H", 0.6667, 0.6667, 0.3627], ["H", 0.6667, 0.1667, 0.3627], ["H", 0.8333, 0.5, 0.3627], ["H", 0.0, 0.8333, 0.3627], ["H", 1.0, 0.3333, 0.3627], ["Ga", 0.9968, 0.5, 0.9979], ["Ga", 0.1584, 0.8295, 0.9978], ["Ga", 0.994, 0.9999, 0.9995], ["Ga", 0.1612, 0.3304, 0.0011], ["Ga", 0.3259, 0.6608, 0.0001], ["Ga", 0.3316, 0.1641, 0.9998], ["Ga", 0.4977, 0.4978, 0.0], ["Ga", 0.6624, 0.8319, 0.0001], ["Ga", 0.4936, 0.9974, 0.0009], ["Ga", 0.666, 0.3328, 0.9982], ["Ga", 0.8303, 0.6676, 0.9992], ["Ga", 0.8294, 0.1682, 0.0049], ["N", 0.1626, 0.666, 0.0137], ["N", 0.3259, 0.9954, 0.0144], ["N", 0.1647, 0.1646, 0.0141], ["N", 0.3308, 0.4967, 0.0141], ["N", 0.4941, 0.8293, 0.0142], ["N", 0.4984, 0.3322, 0.014], ["N", 0.6625, 0.665, 0.0141], ["N", 0.8268, 0.9971, 0.0154], ["N", 0.6585, 0.1644, 0.0152], ["N", 0.8305, 0.5012, 0.0138], ["N", 0.9954, 0.8336, 0.0143], ["N", 0.0002, 0.3376, 0.016], ["Ga", 0.1657, 0.6666, 0.0581], ["Ga", 0.3317, 0.9989, 0.0586], ["Ga", 0.1665, 0.1661, 0.0586], ["Ga", 0.3334, 0.5, 0.0588], ["Ga", 0.4994, 0.8327, 0.0587], ["Ga", 0.5003, 0.3331, 0.0584], ["Ga", 0.6666, 0.6664, 0.0586], ["Ga", 0.8327, 0.9989, 0.0593], ["Ga", 0.6647, 0.1667, 0.0593], ["Ga", 0.8333, 0.5003, 0.0581], ["Ga", 0.9998, 0.8332, 0.0583], ["Ga", 0.0012, 0.3354, 0.0596], ["N", 0.0, 0.5, 0.0734], ["N", 0.1667, 0.8333, 0.0734], ["N", 0.0, 0.0, 0.0734], ["N", 0.1667, 0.3333, 0.0734], ["N", 0.3333, 0.6667, 0.0734], ["N", 0.3333, 0.1667, 0.0734], ["N", 0.5, 0.5, 0.0734], ["N", 0.6667, 0.8333, 0.0734], ["N", 0.5, 0.0, 0.0734], ["N", 0.6667, 0.3333, 0.0734], ["N", 0.8333, 0.6667, 0.0734], ["N", 0.8333, 0.1667, 0.0734], ["Ga", 0.0, 0.5, 0.1177], ["Ga", 0.1667, 0.8333, 0.1177], ["Ga", 0.0, 0.0, 0.1177], ["Ga", 0.1667, 0.3333, 0.1177], ["Ga", 0.3333, 0.6667, 0.1177], ["Ga", 0.3333, 0.1667, 0.1177], ["Ga", 0.5, 0.5, 0.1177], ["Ga", 0.6667, 0.8333, 0.1177], ["Ga", 0.5, 0.0, 0.1177], ["Ga", 0.6667, 0.3333, 0.1177], ["Ga", 0.8333, 0.6667, 0.1177], ["Ga", 0.8333, 0.1667, 0.1177], ["N", 0.1667, 0.6667, 0.1322], ["N", 0.3333, 1.0, 0.1322], ["N", 0.1667, 0.1667, 0.1322], ["N", 0.3333, 0.5, 0.1322], ["N", 0.5, 0.8333, 0.1322], ["N", 0.5, 0.3333, 0.1322], ["N", 0.6667, 0.6667, 0.1322], ["N", 0.8333, 1.0, 0.1322], ["N", 0.6667, 0.1667, 0.1322], ["N", 0.8333, 0.5, 0.1322], ["N", 0.0, 0.8333, 0.1322], ["N", 1.0, 0.3333, 0.1322], ["Ga", 0.1667, 0.6667, 0.1765], ["Ga", 0.3333, 1.0, 0.1765], ["Ga", 0.1667, 0.1667, 0.1765], ["Ga", 0.3333, 0.5, 0.1765], ["Ga", 0.5, 0.8333, 0.1765], ["Ga", 0.5, 0.3333, 0.1765], ["Ga", 0.6667, 0.6667, 0.1765], ["Ga", 0.8333, 1.0, 0.1765], ["Ga", 0.6667, 0.1667, 0.1765], ["Ga", 0.8333, 0.5, 0.1765], ["Ga", 0.0, 0.8333, 0.1765], ["Ga", 1.0, 0.3333, 0.1765], ["N", 0.0, 0.5, 0.1911], ["N", 0.1667, 0.8333, 0.1911], ["N", 0.0, 0.0, 0.1911], ["N", 0.1667, 0.3333, 0.1911], ["N", 0.3333, 0.6667, 0.1911], ["N", 0.3333, 0.1667, 0.1911], ["N", 0.5, 0.5, 0.1911], ["N", 0.6667, 0.8333, 0.1911], ["N", 0.5, 0.0, 0.1911], ["N", 0.6667, 0.3333, 0.1911], ["N", 0.8333, 0.6667, 0.1911], ["N", 0.8333, 0.1667, 0.1911], ["Ga", 0.0, 0.5, 0.2354], ["Ga", 0.1667, 0.8333, 0.2354], ["Ga", 0.0, 0.0, 0.2354], ["Ga", 0.1667, 0.3333, 0.2354], ["Ga", 0.3333, 0.6667, 0.2354], ["Ga", 0.3333, 0.1667, 0.2354], ["Ga", 0.5, 0.5, 0.2354], ["Ga", 0.6667, 0.8333, 0.2354], ["Ga", 0.5, 0.0, 0.2354], ["Ga", 0.6667, 0.3333, 0.2354], ["Ga", 0.8333, 0.6667, 0.2354], ["Ga", 0.8333, 0.1667, 0.2354], ["N", 0.1667, 0.6667, 0.2499], ["N", 0.3333, 1.0, 0.2499], ["N", 0.1667, 0.1667, 0.2499], ["N", 0.3333, 0.5, 0.2499], ["N", 0.5, 0.8333, 0.2499], ["N", 0.5, 0.3333, 0.2499], ["N", 0.6667, 0.6667, 0.2499], ["N", 0.8333, 1.0, 0.2499], ["N", 0.6667, 0.1667, 0.2499], ["N", 0.8333, 0.5, 0.2499], ["N", 0.0, 0.8333, 0.2499], ["N", 1.0, 0.3333, 0.2499], ["H", 0.3333, 1.0, 0.273], ["H", 0.1667, 0.1667, 0.273], ["H", 0.3333, 0.5, 0.273], ["H", 0.5, 0.8333, 0.273], ["H", 0.6667, 0.6667, 0.273], ["H", 0.6667, 0.1667, 0.273], ["H", 0.8333, 0.5, 0.273], ["H", 0.0, 0.8333, 0.273], ["H", 1.0, 0.3333, 0.273], ["Hf", 0.2327, 0.4751, 0.8266], ["O", 0.0049, 0.0, 0.6788], ["O", 0.8138, 0.8358, 0.903], ["O", 0.172, 0.7785, 0.6788], ["O", 0.0482, 0.1765, 0.9026], ["Hf", 0.4836, 0.0572, 0.7671], ["Hf", 0.2988, 0.4732, 0.9288], ["O", 0.9705, 0.7044, 0.9008], ["O", 0.322, 0.6562, 0.8477], ["O", 0.0797, 0.9598, 0.7905], ["O", 0.5628, 0.9266, 0.8973], ["O", 0.9047, 0.1165, 0.8506], ["Hf", 0.813, 0.5594, 0.8712], ["O", 0.9532, 0.5876, 0.8392], ["O", 0.4333, 0.5018, 0.8217], ["O", 0.9666, 0.6617, 0.7795], ["Ti", 0.9715, 0.3088, 0.7002], ["O", 0.1508, 0.7163, 0.7333], ["O", 0.6585, 0.0623, 0.7866], ["O", 0.1486, 0.0685, 0.7375], ["O", 0.0033, 0.3793, 0.8319], ["O", 0.5193, 0.51, 0.6763], ["O", 0.5022, 0.9676, 0.6789], ["O", 0.3181, 0.6362, 0.9573], ["O", 0.8972, 0.4445, 0.8957], ["Hf", 0.2059, 0.216, 0.7043], ["O", 0.8402, 0.3581, 0.7877], ["O", 0.2929, 0.798, 0.9112], ["O", 0.6315, 0.8092, 0.9578], ["N", 0.5711, 0.2472, 0.7437], ["O", 0.0691, 0.2605, 0.7324], ["Hf", 0.0865, 0.6253, 0.9199], ["Hf", 0.9847, 0.3029, 0.8779], ["Hf", 0.6824, 0.0153, 0.7016], ["O", 0.3973, 0.9733, 0.8486], ["Hf", 0.3162, 0.9835, 0.9318], ["O", 0.1504, 0.481, 0.9036], ["Hf", 0.5149, 0.328, 0.9319], ["O", 0.9508, 0.785, 0.7302], ["N", 0.9853, 0.4985, 0.9551], ["Hf", 0.4731, 0.8438, 0.8588], ["N", 0.7877, 0.493, 0.7283], ["Hf", 0.5409, 0.1767, 0.8595], ["O", 0.3447, 0.3346, 0.909], ["O", 0.0836, 0.0047, 0.8506], ["Hf", 0.6205, 0.6907, 0.815], ["O", 0.8218, 0.7019, 0.9572], ["O", 0.849, 0.2004, 0.9642], ["Hf", 0.8484, 0.9115, 0.8602], ["Hf", 0.7891, 0.6433, 0.761], ["Hf", 0.1445, 0.8821, 0.755], ["N", 0.1392, 0.8313, 0.9546], ["Hf", 0.993, 0.8629, 0.9324], ["O", 0.0159, 0.4554, 0.7296], ["Hf", 0.4886, 0.3494, 0.8131], ["O", 0.6588, 0.5105, 0.906], ["O", 0.1608, 0.566, 0.7904], ["N", 0.3557, 0.4045, 0.7241], ["O", 0.2923, 0.9242, 0.7885], ["O", 0.1509, 0.3222, 0.958], ["Hf", 0.2457, 0.028, 0.8213], ["O", 0.1719, 0.0093, 0.9082], ["Hf", 0.985, 0.6167, 0.7052], ["Ti", 0.8329, 0.3399, 0.9379], ["Hf", 0.2073, 0.1765, 0.8804], ["O", 0.5021, 0.1726, 0.8078], ["Hf", 0.4753, 0.8165, 0.9337], ["O", 0.3325, 0.971, 0.7322], ["O", 0.7968, 0.2063, 0.7243], ["O", 0.1814, 0.328, 0.8578], ["O", 0.3409, 0.2022, 0.678], ["O", 0.4645, 0.9656, 0.9587], ["Ti", 0.4572, 0.5814, 0.7089], ["O", 0.8655, 0.6824, 0.6764], ["N", 0.6738, 0.33, 0.9552], ["O", 0.4761, 0.6467, 0.9106], ["O", 0.6311, 0.3921, 0.8485], ["O", 0.1244, 0.3109, 0.6763], ["N", 0.9745, 0.0133, 0.957], ["O", 0.6466, 0.3353, 0.6762], ["O", 0.4792, 0.1644, 0.9035], ["Ti", 0.6948, 0.9209, 0.7695], ["O", 0.8389, 0.1634, 0.6736], ["Ti", 0.9766, 0.1674, 0.9418], ["O", 0.3722, 0.6695, 0.6791], ["Hf", 0.8299, 0.1871, 0.8155], ["O", 0.6386, 0.5143, 0.7898], ["O", 0.7825, 0.7066, 0.8459], ["Hf", 0.5792, 0.3954, 0.7093], ["O", 0.3611, 0.1622, 0.9578], ["O", 0.5421, 0.7716, 0.7838], ["O", 0.6932, 0.8568, 0.676], ["O", 0.8957, 0.0816, 0.7865], ["O", 0.1808, 0.3518, 0.7862], ["Hf", 0.8462, 0.8372, 0.6993], ["Hf", 0.1889, 0.475, 0.7515], ["O", 0.7824, 0.9385, 0.7298], ["Ti", 0.9851, 0.5338, 0.8041], ["O", 0.4982, 0.4922, 0.9563], ["Hf", 0.6601, 0.671, 0.9294], ["O", 0.7203, 0.1927, 0.8506], ["O", 0.3623, 0.2044, 0.8504], ["O", 0.5457, 0.9367, 0.7373], ["O", 0.9796, 0.4664, 0.6757], ["N", 0.6534, 0.8568, 0.8416], ["O", 0.3525, 0.6493, 0.7339], ["Hf", 0.0951, 0.1435, 0.7745], ["O", 0.2882, 0.2007, 0.796], ["Hf", 0.3378, 0.8086, 0.709], ["Ti", 0.7631, 0.3293, 0.7475], ["O", 0.6431, 0.6319, 0.7252], ["O", 0.8525, 0.2065, 0.912], ["O", 0.7752, 0.7988, 0.7823]]}, "structure_after_r2scan": {"lattice_angstrom": [[9.567, 5.524, 0.0], [-9.567, 5.524, 0.0], [0.0, 0.0, 44.132]], "sites_fractional": [["Ga", 0.0027, 0.4975, 0.6347], ["Ga", 0.1705, 0.8268, 0.6388], ["Ga", 0.007, 0.0018, 0.6366], ["Ga", 0.1668, 0.3336, 0.6343], ["Ga", 0.3434, 0.6657, 0.6374], ["Ga", 0.3413, 0.1713, 0.6367], ["Ga", 0.5086, 0.5009, 0.6354], ["Ga", 0.672, 0.8363, 0.634], ["Ga", 0.503, 0.9971, 0.6369], ["Ga", 0.6684, 0.3297, 0.635], ["Ga", 0.8392, 0.6676, 0.6355], ["Ga", 0.8391, 0.1664, 0.6322], ["N", 0.1733, 0.6634, 0.6221], ["N", 0.3355, 0.9988, 0.6237], ["N", 0.1719, 0.1679, 0.6217], ["N", 0.3383, 0.4982, 0.6219], ["N", 0.504, 0.8331, 0.6207], ["N", 0.5045, 0.334, 0.6203], ["N", 0.6738, 0.6699, 0.621], ["N", 0.8414, 0.0006, 0.62], ["N", 0.6682, 0.1623, 0.6208], ["N", 0.8362, 0.4995, 0.6214], ["N", 0.0089, 0.8348, 0.6221], ["N", 0.0031, 0.3344, 0.6194], ["Ga", 0.1681, 0.6668, 0.5776], ["Ga", 0.3332, 0.9995, 0.5782], ["Ga", 0.1673, 0.1665, 0.5773], ["Ga", 0.3342, 0.5003, 0.5773], ["Ga", 0.5001, 0.8333, 0.5769], ["Ga", 0.5001, 0.3334, 0.5767], ["Ga", 0.6677, 0.6671, 0.5769], ["Ga", 0.8347, 0.9997, 0.5763], ["Ga", 0.6658, 0.1656, 0.5768], ["Ga", 0.8334, 0.5, 0.577], ["Ga", 0.0018, 0.8339, 0.5776], ["Ga", 0.0007, 0.334, 0.5759], ["N", 0.0, 0.5, 0.5624], ["N", 0.1667, 0.8333, 0.5624], ["N", 0.0, 0.0, 0.5624], ["N", 0.1667, 0.3333, 0.5624], ["N", 0.3333, 0.6667, 0.5624], ["N", 0.3333, 0.1667, 0.5624], ["N", 0.5, 0.5, 0.5624], ["N", 0.6667, 0.8333, 0.5624], ["N", 0.5, 0.0, 0.5624], ["N", 0.6667, 0.3333, 0.5624], ["N", 0.8333, 0.6667, 0.5624], ["N", 0.8333, 0.1667, 0.5624], ["Ga", 0.0, 0.5, 0.5181], ["Ga", 0.1667, 0.8333, 0.5181], ["Ga", 0.0, 0.0, 0.5181], ["Ga", 0.1667, 0.3333, 0.5181], ["Ga", 0.3333, 0.6667, 0.5181], ["Ga", 0.3333, 0.1667, 0.5181], ["Ga", 0.5, 0.5, 0.5181], ["Ga", 0.6667, 0.8333, 0.5181], ["Ga", 0.5, 0.0, 0.5181], ["Ga", 0.6667, 0.3333, 0.5181], ["Ga", 0.8333, 0.6667, 0.5181], ["Ga", 0.8333, 0.1667, 0.5181], ["N", 0.1667, 0.6667, 0.5036], ["N", 0.3333, 1.0, 0.5036], ["N", 0.1667, 0.1667, 0.5036], ["N", 0.3333, 0.5, 0.5036], ["N", 0.5, 0.8333, 0.5036], ["N", 0.5, 0.3333, 0.5036], ["N", 0.6667, 0.6667, 0.5036], ["N", 0.8333, 1.0, 0.5036], ["N", 0.6667, 0.1667, 0.5036], ["N", 0.8333, 0.5, 0.5036], ["N", 0.0, 0.8333, 0.5036], ["N", 1.0, 0.3333, 0.5036], ["Ga", 0.1667, 0.6667, 0.4592], ["Ga", 0.3333, 1.0, 0.4592], ["Ga", 0.1667, 0.1667, 0.4592], ["Ga", 0.3333, 0.5, 0.4592], ["Ga", 0.5, 0.8333, 0.4592], ["Ga", 0.5, 0.3333, 0.4592], ["Ga", 0.6667, 0.6667, 0.4592], ["Ga", 0.8333, 1.0, 0.4592], ["Ga", 0.6667, 0.1667, 0.4592], ["Ga", 0.8333, 0.5, 0.4592], ["Ga", 0.0, 0.8333, 0.4592], ["Ga", 1.0, 0.3333, 0.4592], ["N", 0.0, 0.5, 0.4447], ["N", 0.1667, 0.8333, 0.4447], ["N", 0.0, 0.0, 0.4447], ["N", 0.1667, 0.3333, 0.4447], ["N", 0.3333, 0.6667, 0.4447], ["N", 0.3333, 0.1667, 0.4447], ["N", 0.5, 0.5, 0.4447], ["N", 0.6667, 0.8333, 0.4447], ["N", 0.5, 0.0, 0.4447], ["N", 0.6667, 0.3333, 0.4447], ["N", 0.8333, 0.6667, 0.4447], ["N", 0.8333, 0.1667, 0.4447], ["Ga", 0.0, 0.5, 0.4004], ["Ga", 0.1667, 0.8333, 0.4004], ["Ga", 0.0, 0.0, 0.4004], ["Ga", 0.1667, 0.3333, 0.4004], ["Ga", 0.3333, 0.6667, 0.4004], ["Ga", 0.3333, 0.1667, 0.4004], ["Ga", 0.5, 0.5, 0.4004], ["Ga", 0.6667, 0.8333, 0.4004], ["Ga", 0.5, 0.0, 0.4004], ["Ga", 0.6667, 0.3333, 0.4004], ["Ga", 0.8333, 0.6667, 0.4004], ["Ga", 0.8333, 0.1667, 0.4004], ["N", 0.1667, 0.6667, 0.3859], ["N", 0.3333, 1.0, 0.3859], ["N", 0.1667, 0.1667, 0.3859], ["N", 0.3333, 0.5, 0.3859], ["N", 0.5, 0.8333, 0.3859], ["N", 0.5, 0.3333, 0.3859], ["N", 0.6667, 0.6667, 0.3859], ["N", 0.8333, 1.0, 0.3859], ["N", 0.6667, 0.1667, 0.3859], ["N", 0.8333, 0.5, 0.3859], ["N", 0.0, 0.8333, 0.3859], ["N", 1.0, 0.3333, 0.3859], ["H", 0.3333, 1.0, 0.3627], ["H", 0.1667, 0.1667, 0.3627], ["H", 0.3333, 0.5, 0.3627], ["H", 0.5, 0.8333, 0.3627], ["H", 0.6667, 0.6667, 0.3627], ["H", 0.6667, 0.1667, 0.3627], ["H", 0.8333, 0.5, 0.3627], ["H", 0.0, 0.8333, 0.3627], ["H", 1.0, 0.3333, 0.3627], ["Ga", 0.9949, 0.5005, 0.9984], ["Ga", 0.158, 0.8324, 0.9978], ["Ga", 0.9938, 0.0033, 0.9995], ["Ga", 0.1627, 0.3348, 0.0028], ["Ga", 0.3239, 0.6621, 0.9989], ["Ga", 0.3319, 0.1673, 0.0006], ["Ga", 0.4976, 0.4999, 0.0003], ["Ga", 0.66, 0.8331, 0.9997], ["Ga", 0.493, 0.9982, 0.0001], ["Ga", 0.6658, 0.3346, 0.9988], ["Ga", 0.8293, 0.6704, 0.9991], ["Ga", 0.829, 0.1698, 0.0054], ["N", 0.1619, 0.6679, 0.0136], ["N", 0.3264, 0.9977, 0.0142], ["N", 0.1647, 0.1671, 0.0146], ["N", 0.3323, 0.5015, 0.0144], ["N", 0.492, 0.8302, 0.0139], ["N", 0.4986, 0.3346, 0.0145], ["N", 0.6622, 0.6676, 0.0142], ["N", 0.8255, 0.9983, 0.0152], ["N", 0.6576, 0.165, 0.0152], ["N", 0.83, 0.504, 0.014], ["N", 0.9949, 0.8362, 0.0141], ["N", 0.9993, 0.3391, 0.0167], ["Ga", 0.1658, 0.6669, 0.058], ["Ga", 0.3319, 0.999, 0.0584], ["Ga", 0.1665, 0.1662, 0.0588], ["Ga", 0.3339, 0.501, 0.0588], ["Ga", 0.4988, 0.8328, 0.0583], ["Ga", 0.5003, 0.3336, 0.0586], ["Ga", 0.6667, 0.6669, 0.0585], ["Ga", 0.8324, 0.9987, 0.0592], ["Ga", 0.6642, 0.1665, 0.0592], ["Ga", 0.8332, 0.5009, 0.0581], ["Ga", 0.9996, 0.8335, 0.0582], ["Ga", 0.0007, 0.3356, 0.0599], ["N", 0.0, 0.5, 0.0734], ["N", 0.1667, 0.8333, 0.0734], ["N", 0.0, 0.0, 0.0734], ["N", 0.1667, 0.3333, 0.0734], ["N", 0.3333, 0.6667, 0.0734], ["N", 0.3333, 0.1667, 0.0734], ["N", 0.5, 0.5, 0.0734], ["N", 0.6667, 0.8333, 0.0734], ["N", 0.5, 0.0, 0.0734], ["N", 0.6667, 0.3333, 0.0734], ["N", 0.8333, 0.6667, 0.0734], ["N", 0.8333, 0.1667, 0.0734], ["Ga", 0.0, 0.5, 0.1177], ["Ga", 0.1667, 0.8333, 0.1177], ["Ga", 0.0, 0.0, 0.1177], ["Ga", 0.1667, 0.3333, 0.1177], ["Ga", 0.3333, 0.6667, 0.1177], ["Ga", 0.3333, 0.1667, 0.1177], ["Ga", 0.5, 0.5, 0.1177], ["Ga", 0.6667, 0.8333, 0.1177], ["Ga", 0.5, 0.0, 0.1177], ["Ga", 0.6667, 0.3333, 0.1177], ["Ga", 0.8333, 0.6667, 0.1177], ["Ga", 0.8333, 0.1667, 0.1177], ["N", 0.1667, 0.6667, 0.1322], ["N", 0.3333, 1.0, 0.1322], ["N", 0.1667, 0.1667, 0.1322], ["N", 0.3333, 0.5, 0.1322], ["N", 0.5, 0.8333, 0.1322], ["N", 0.5, 0.3333, 0.1322], ["N", 0.6667, 0.6667, 0.1322], ["N", 0.8333, 1.0, 0.1322], ["N", 0.6667, 0.1667, 0.1322], ["N", 0.8333, 0.5, 0.1322], ["N", 0.0, 0.8333, 0.1322], ["N", 1.0, 0.3333, 0.1322], ["Ga", 0.1667, 0.6667, 0.1765], ["Ga", 0.3333, 1.0, 0.1765], ["Ga", 0.1667, 0.1667, 0.1765], ["Ga", 0.3333, 0.5, 0.1765], ["Ga", 0.5, 0.8333, 0.1765], ["Ga", 0.5, 0.3333, 0.1765], ["Ga", 0.6667, 0.6667, 0.1765], ["Ga", 0.8333, 1.0, 0.1765], ["Ga", 0.6667, 0.1667, 0.1765], ["Ga", 0.8333, 0.5, 0.1765], ["Ga", 0.0, 0.8333, 0.1765], ["Ga", 1.0, 0.3333, 0.1765], ["N", 0.0, 0.5, 0.1911], ["N", 0.1667, 0.8333, 0.1911], ["N", 0.0, 0.0, 0.1911], ["N", 0.1667, 0.3333, 0.1911], ["N", 0.3333, 0.6667, 0.1911], ["N", 0.3333, 0.1667, 0.1911], ["N", 0.5, 0.5, 0.1911], ["N", 0.6667, 0.8333, 0.1911], ["N", 0.5, 0.0, 0.1911], ["N", 0.6667, 0.3333, 0.1911], ["N", 0.8333, 0.6667, 0.1911], ["N", 0.8333, 0.1667, 0.1911], ["Ga", 0.0, 0.5, 0.2354], ["Ga", 0.1667, 0.8333, 0.2354], ["Ga", 0.0, 0.0, 0.2354], ["Ga", 0.1667, 0.3333, 0.2354], ["Ga", 0.3333, 0.6667, 0.2354], ["Ga", 0.3333, 0.1667, 0.2354], ["Ga", 0.5, 0.5, 0.2354], ["Ga", 0.6667, 0.8333, 0.2354], ["Ga", 0.5, 0.0, 0.2354], ["Ga", 0.6667, 0.3333, 0.2354], ["Ga", 0.8333, 0.6667, 0.2354], ["Ga", 0.8333, 0.1667, 0.2354], ["N", 0.1667, 0.6667, 0.2499], ["N", 0.3333, 1.0, 0.2499], ["N", 0.1667, 0.1667, 0.2499], ["N", 0.3333, 0.5, 0.2499], ["N", 0.5, 0.8333, 0.2499], ["N", 0.5, 0.3333, 0.2499], ["N", 0.6667, 0.6667, 0.2499], ["N", 0.8333, 1.0, 0.2499], ["N", 0.6667, 0.1667, 0.2499], ["N", 0.8333, 0.5, 0.2499], ["N", 0.0, 0.8333, 0.2499], ["N", 1.0, 0.3333, 0.2499], ["H", 0.3333, 1.0, 0.273], ["H", 0.1667, 0.1667, 0.273], ["H", 0.3333, 0.5, 0.273], ["H", 0.5, 0.8333, 0.273], ["H", 0.6667, 0.6667, 0.273], ["H", 0.6667, 0.1667, 0.273], ["H", 0.8333, 0.5, 0.273], ["H", 0.0, 0.8333, 0.273], ["H", 1.0, 0.3333, 0.273], ["Hf", 0.2667, 0.499, 0.8256], ["O", 0.0103, 0.0058, 0.6791], ["O", 0.819, 0.8394, 0.9026], ["O", 0.172, 0.7804, 0.68], ["O", 0.0999, 0.2499, 0.9077], ["Hf", 0.4905, 0.0539, 0.7671], ["Hf", 0.2832, 0.4603, 0.9263], ["O", 0.9735, 0.7034, 0.9024], ["O", 0.408, 0.6948, 0.8391], ["O", 0.0935, 0.9756, 0.7883], ["O", 0.5698, 0.9071, 0.895], ["O", 0.9179, 0.1229, 0.8589], ["Hf", 0.8102, 0.5581, 0.873], ["O", 0.9546, 0.5947, 0.8418], ["O", 0.4447, 0.4923, 0.8272], ["O", 0.9202, 0.6089, 0.7803], ["Ti", 0.9743, 0.3179, 0.701], ["O", 0.1532, 0.7136, 0.7359], ["O", 0.6552, 0.0387, 0.7855], ["O", 0.1574, 0.0862, 0.736], ["O", 0.954, 0.355, 0.8356], ["O", 0.5424, 0.5183, 0.6764], ["O", 0.5045, 0.9691, 0.6788], ["O", 0.3044, 0.6372, 0.956], ["O", 0.8712, 0.4267, 0.8956], ["Hf", 0.2176, 0.233, 0.7034], ["O", 0.8208, 0.3305, 0.7889], ["O", 0.2981, 0.8168, 0.9115], ["O", 0.6232, 0.8093, 0.9578], ["N", 0.5784, 0.2404, 0.7441], ["O", 0.0925, 0.2979, 0.7329], ["Hf", 0.1, 0.6478, 0.9242], ["Hf", 0.9911, 0.3242, 0.8797], ["Hf", 0.6884, 0.0235, 0.7016], ["O", 0.38, 0.9746, 0.8502], ["Hf", 0.3168, 0.9954, 0.9317], ["O", 0.1548, 0.5096, 0.902], ["Hf", 0.5162, 0.3356, 0.9328], ["O", 0.9549, 0.7875, 0.7318], ["N", 0.9829, 0.4999, 0.9557], ["Hf", 0.5202, 0.8939, 0.8533], ["N", 0.7687, 0.4955, 0.7262], ["Hf", 0.5287, 0.1767, 0.8612], ["O", 0.3566, 0.3399, 0.9068], ["O", 0.086, 0.0083, 0.85], ["Hf", 0.613, 0.6944, 0.8171], ["O", 0.8193, 0.7094, 0.9575], ["O", 0.8519, 0.2076, 0.9651], ["Hf", 0.8658, 0.9156, 0.8588], ["Hf", 0.7777, 0.6423, 0.7603], ["Hf", 0.1565, 0.9031, 0.7524], ["N", 0.1371, 0.834, 0.9546], ["Hf", 0.9901, 0.8701, 0.9321], ["O", 0.9897, 0.4566, 0.7322], ["Hf", 0.4994, 0.3522, 0.8124], ["O", 0.6586, 0.5145, 0.9071], ["O", 0.1461, 0.5689, 0.7974], ["N", 0.3907, 0.3992, 0.7231], ["O", 0.2947, 0.9265, 0.7869], ["O", 0.1545, 0.3342, 0.9608], ["Hf", 0.2529, 0.032, 0.8203], ["O", 0.1676, 0.0235, 0.9087], ["Hf", 0.9778, 0.6203, 0.7069], ["Ti", 0.8314, 0.3438, 0.9378], ["Hf", 0.203, 0.1888, 0.8786], ["O", 0.4939, 0.1639, 0.8077], ["Hf", 0.4657, 0.8122, 0.9319], ["O", 0.3413, 0.9753, 0.7309], ["O", 0.8024, 0.2131, 0.7244], ["O", 0.1848, 0.3502, 0.8561], ["O", 0.3502, 0.207, 0.678], ["O", 0.4616, 0.9663, 0.9582], ["Ti", 0.4704, 0.5798, 0.709], ["O", 0.8688, 0.6907, 0.6772], ["N", 0.6737, 0.3316, 0.9561], ["O", 0.4669, 0.6375, 0.9123], ["O", 0.6411, 0.3856, 0.848], ["O", 0.1331, 0.3232, 0.6763], ["N", 0.9779, 0.0229, 0.957], ["O", 0.6451, 0.3064, 0.6753], ["O", 0.4819, 0.1655, 0.9054], ["Ti", 0.6698, 0.8913, 0.7667], ["O", 0.8493, 0.1707, 0.6741], ["Ti", 0.9816, 0.1809, 0.943], ["O", 0.3813, 0.6742, 0.6785], ["Hf", 0.8198, 0.1543, 0.8194], ["O", 0.6258, 0.52, 0.7884], ["O", 0.7679, 0.6995, 0.8475], ["Hf", 0.5633, 0.3598, 0.7073], ["O", 0.3609, 0.1693, 0.9587], ["O", 0.5212, 0.7428, 0.7816], ["O", 0.7027, 0.8689, 0.6756], ["O", 0.9433, 0.1255, 0.7912], ["O", 0.2203, 0.3956, 0.7845], ["Hf", 0.8488, 0.8464, 0.7004], ["Hf", 0.1716, 0.5072, 0.7548], ["O", 0.7957, 0.9586, 0.7298], ["Ti", 0.9589, 0.5089, 0.8084], ["O", 0.4993, 0.4932, 0.9572], ["Hf", 0.6567, 0.676, 0.9291], ["O", 0.6616, 0.1165, 0.8496], ["O", 0.3611, 0.2099, 0.8511], ["O", 0.5419, 0.9208, 0.7358], ["O", 0.9846, 0.4737, 0.6771], ["N", 0.6979, 0.8971, 0.8343], ["O", 0.34, 0.6332, 0.7321], ["Hf", 0.1233, 0.1775, 0.7738], ["O", 0.2983, 0.216, 0.7968], ["Hf", 0.3401, 0.8047, 0.7081], ["Ti", 0.7726, 0.3409, 0.7484], ["O", 0.6511, 0.6786, 0.7262], ["O", 0.8619, 0.2076, 0.9129], ["O", 0.7701, 0.8016, 0.7827]]}, "definitions": "The barrier for holes is the channel's valence edge less the insulator's, and that for electrons is the insulator's conduction edge less the channel's. By our own rule, the glass's valence edge passes over one filled level for every 20 anions, which in oxides usually puts it 0.2 to 0.7 eV under the highest, and with nitrogen can put it further. Its conduction edge passes over up to as many empty levels that are spread over fewer than ten atoms.", "run_times": ["r²SCAN and HSE06 on the channel's crystal (4 atoms): 11 s on 16 vCPUs (Intel Xeon).", "melt, quench and vibrations of the glass with PET-MAD, 6 runs (102 atoms): 1,681 to 1,885 s each on 4 vCPUs (AMD EPYC).", "r²SCAN relaxation of the glass in the DFT code, 6 runs (102 atoms): 253 to 744 s each on 16 vCPUs (AMD EPYC, Intel Xeon).", "levels of the glass in the DFT code, once with HSE06 and twice with dielectric-dependent PBE0, 6 runs (102 atoms): 489 to 1,122 s each on 16 vCPUs (AMD EPYC, Intel Xeon).", "melt and quench of the insulator on the channel with PET-MAD, 10 runs (281 atoms): 656 to 2,277 s each on 16 vCPUs (AMD EPYC, Intel Xeon).", "r²SCAN relaxation of the stack in the DFT code, 10 runs (371 atoms): 408 to 993 s each on 16 vCPUs (AMD EPYC, Intel Xeon)."]}